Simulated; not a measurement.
{"formula": "Cr3Se8", "space_group": "R-3", "property": "orbital make-up of the electronic states", "method": {"name": "r²SCAN, with Löwdin's projections of the states", "program": "our DFT code", "known_error": "In our tests on 61 crystals, our DFT code and VASP agreed within 0.05 eV on a centre and 1 point on a share nine times in ten, but another choice of orbitals often changes a share by 10 to 60% of itself, and typically moves a centre by 0.1 eV, or by 0.3 for an early metal's d and 0.7 for a metal's p."}, "notes": ["Our DFT code projects the states on free atoms' orbitals, made orthogonal by Löwdin's method, and our own script averages over energy, so counts and shares are approximate.", "A shell's centre is the mean energy of the middle 80% of its filled states, over all its element's atoms, and its marks are the means around their 10% and 90% points. Its count includes its share of the bonds, so a formally empty shell has one too.", "Energies are from the Fermi level, and states are counted down to −17 eV. A shell may have gaps between its marks, so its centre is a mean and needn't be a level. Weight in a distant band can pull a mark far out, and the centre too.", "Densities of states are of both spins, and are converged to about 5%, except beside narrow peaks and in dips. Those at the Fermi level are averaged over about 0.1 eV, so beside a steep edge they take in its tail.", "The rest of the states lies in shells that aren't named, such as most elements' outer s, or in no orbital, as between the atoms. Most metals' empty p shells aren't projected on, so their neighbours' counts and shares take in part of that weight.", "These states are calculated without spin–orbit coupling, which would split Se 4p.", "The remaining notes are on the crystal's structure and ground state.", "r²SCAN can give a metal moments that are too large, or that the real one lacks, and can choose the wrong order."], "caution": "The crystal's structure or ground state is in some doubt; see the notes after the results.", "structure": {"cell": {"a": 8.568, "c": 10.858}, "sites": [["Cr", "9d", 0.5, 0, 0.5], ["Se", "6c", 0, 0, 0.128], ["Se", "18f", 0.0142, 0.2605, 0.3683]], "relaxed_in": "r²SCAN", "starting_structure": "a calculated one from the Alexandria database"}, "values": {"filled_shells": {"Cr 3d": {"electrons_per_atom": 4.8, "centre_eV": -2.7, "lower_mark_eV": -5.2, "upper_mark_eV": -1.5}, "Se 4p": {"electrons_per_atom": 4.3, "centre_eV": -3.56, "lower_mark_eV": -6.1, "upper_mark_eV": -1.2}}, "states_at_the_fermi_level_per_eV_per_atom": 0.026, "mean_states_per_eV_per_atom_in_ranges_from_the_fermi_level": {"−1.5 to 0 eV": 0.41, "−0.3 to 0 eV": 0.085, "0 to 0.3 eV": 0.046, "0 to 1.5 eV": 0.46}, "shares_at_the_fermi_level_percent": {"Se 4p": 64, "Cr 3d": 29, "the rest": 7}, "states_at_the_fermi_level_per_eV_per_atom_of_its_element": {"Cr 3d": 0.027, "Se 4p": 0.023}}, "ground_state": {"method": "r²SCAN", "program": "our DFT code", "energy_above_hull_meV_per_atom": 31, "magnetic_order": "ferromagnetic"}, "notes_on_the_results": {"notes": ["Within 1.5 eV of the Fermi level the density of states, per eV and atom and averaged over about 0.1 eV, is highest (0.84) at the upper end of that range. Within 1.5 eV of the Fermi level it is lowest (0.021) at +0.05 eV.", "The remaining notes are on the crystal's structure and ground state.", "The ground state's bands, in r²SCAN, touch or overlap only slightly, and that functional can close a real gap."]}, "run_times": {"this_property": ["Our DFT code, r²SCAN single point with density of states (11 atoms, 6×6×6 k-mesh, 11×11×11 k-mesh for the density of states, spin-polarised): 48 s on 16 vCPUs (AMD EPYC)."]}}